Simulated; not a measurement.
{"formula": "Mg2MoO4", "space_group": "P4_122", "property": "Bader charges", "method": {"name": "r²SCAN+U (U = 2.7 eV on Mo), with Bader's analysis of the density", "program": "our DFT code", "known_error": "In our tests on over 100 crystals, our DFT code's and VASP's mean charges of an element differed by 0.01 e in the median, and by about 0.3 e at most, in perchlorates, where our DFT code's match a calculation with all the electrons."}, "notes": ["Sites are numbered by element in the order of the structure's list, and are given only where an element's atoms differ by 0.05 e or more.", "A Bader charge is not an oxidation state: in a salt it's usually smaller, and in an alloy it also counts how the atoms share the space.", "Our own script averages the atoms' charges, and gives any maximum of the density on a bond between two like atoms of a non-metal or metalloid to those atoms.", "The remaining notes are on the crystal's structure and ground state.", "A non-collinear magnetic order, of which none was calculated, may be lower.", "The gap in r²SCAN+U may be too narrow, but a U on Mo or W can also open a gap in a crystal that is really a metal.", "r²SCAN+U can choose the wrong magnetic order, or give one to a crystal that really has none."], "caution": "The crystal's structure or ground state is in some doubt; see the notes after the results.", "structure": {"cell": {"a": 6.028, "c": 8.674}, "sites": [["Mg", "4a", 0, 0.2457, 0], ["Mg", "4c", 0.2454, 0.2454, 0.375], ["Mo", "4b", 0.5, 0.2465, 0], ["O", "8d", 0.0226, 0.2581, 0.7582], ["O", "8d", 0.2545, 0.4842, 0.9939]], "relaxed_in": "r²SCAN+U (U = 2.7 eV on Mo)", "starting_structure": "a calculated one from the Alexandria database"}, "values": {"mean_charges_e": {"Mg": 1.75, "Mo": 2.32, "O": -1.46}, "charges_of_unlike_sites_e": {"O1": -1.49, "O2": -1.42}, "mean_basin_volumes_Å3": {"Mg": 4.9, "Mo": 10.5, "O": 14.6}}, "ground_state": {"method": "r²SCAN+U", "program": "our DFT code", "energy_above_hull_meV_per_atom": 30, "magnetic_order": "antiferromagnetic"}, "notes_on_the_results": {"notes": ["The remaining notes are on the crystal's structure and ground state.", "A U works against bonds between atoms of Mo or W, and favours moments in their place: in our tests with r²SCAN, it removed the pairs of MoO₂'s measured structure, and took the real La₂Mo₂O₇ from 9 to 67 meV per atom above the hull. Here such atoms have moments and lie near enough to bond, so those moments, the structure and any gap may be false, and the crystal may seem more stable than it is."]}, "run_times": {"this_property": ["Our DFT code, r²SCAN+U single point with Bader charges (56 atoms, 54 k-points, spin-polarised): 54 s on 16 vCPUs (AMD EPYC)."]}}